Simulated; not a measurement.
{"formula": "MnFe2AlC", "space_group": "C2/m", "property": "relaxed structure and formation energy", "method": {"name": "r²SCAN", "program": "dft", "known_error": "On magnetic metals in our tests, it missed measured formation enthalpies by 0.08 eV per atom and volumes by 2% on average. Its competing phases and elements may have used one too. Put on one zero, their energies agreed within 0.13 meV per atom in nine of ten, but about one magnetic run in fifty ended in another state."}, "notes": ["A learned potential took the relaxation's first steps, and DFT finished it. No distortion of lower symmetry was looked for, except any that an order of spins or orbitals brings, so the crystal may be unstable against one.", "The hull is built from a list of measured and predicted phases of these elements, in the same method. Most of those were relaxed by a learned potential and then loosely by DFT, which in a few left the potential's cell as it was.", "In our tests the cohesive energies of 22 transition metals missed by 0.4 eV per atom on average, and a compound carries its elements' errors in proportion.", "The states at the Fermi level are averaged over about 0.1 eV.", "Our list of phases has no other structure of this formula, so none was compared.", "r²SCAN puts the magnetic metals Cr, Fe and Co too low in energy beside many of their compounds, so one that has been made can seem unstable, most of all where that element is among its competing phases. In our tests, the formation energies of CoSb, Co₂P, Zr₂Co, HfCo₂, FeGe, FeSi and Cr₃Si lay about 0.1 to 0.2 eV per atom above measured ones, but those of Pt's alloys with Cr or Fe (CrPt₃, FePt, FePt₃ and Fe₃Pt) lay about as far below.", "r²SCAN can give a metal moments that are too large, or that the real one lacks, and can choose the wrong order."], "caution": "Some of these results are doubtful; see the notes after them.", "structure": {"cell": {"a": 5.59, "b": 5.281, "c": 3.909, "beta": 92.58}, "sites": [["Mn", "2a", 0, 0, 0], ["Fe", "4f", 0.25, 0.25, 0.5], ["Al", "2b", 0, 0.5, 0], ["C", "2c", 0, 0, 0.5]], "relaxed_in": "r²SCAN", "before_relaxation": {"source": "a calculated one from the Open Quantum Materials Database", "space_group": "P4/mmm", "cell": {"a": 3.766, "c": 3.784}, "sites": [["Mn", "1a", 0, 0, 0], ["Fe", "2e", 0, 0.5, 0.5], ["Al", "1c", 0.5, 0.5, 0], ["C", "1b", 0, 0, 0.5]]}}, "values": {"formation_energy_eV_per_atom": -0.085, "energy_above_hull_meV_per_atom": 77, "cohesive_energy_eV_per_atom": 4.84, "band_gap_eV": 0.0, "states_at_fermi_level_per_eV_per_atom": 0.32, "unenhanced_sommerfeld_coefficient_mJ_per_K2_per_mol_of_atoms": 0.75, "density_g_per_cm3": 5.92, "volume_Å3_per_atom": 11.53, "magnetic_order": "antiferromagnetic", "kind_of_order_is_decided_in_this_method": true, "net_moment_μB_per_formula_unit": 0.0, "dimensions_of_bonding": 3, "is_polar": false, "nearest_neighbours_Å": {"Fe–C": 1.92, "Mn–C": 1.95, "Mn–Al": 2.64}, "neighbours": {"Mn": "2 C at 1.95 Å (180° apart), 4 Al (2 at 2.64 and 2 at 2.80 Å) and 8 Fe (4 at 2.70 and 4 at 2.79 Å)", "Fe": "2 C at 1.92 Å (180° apart), 4 Fe (2 at 2.64 and 2 at 2.80 Å), 4 Mn (2 at 2.70 and 2 at 2.79 Å) and 4 Al (2 at 2.70 and 2 at 2.79 Å)", "Al": "4 Mn (2 at 2.64 and 2 at 2.80 Å) and 8 Fe (4 at 2.70 and 4 at 2.79 Å) [cuboctahedron]", "C": "4 Fe at 1.92 Å and 2 Mn at 1.95 Å [CFe₄Mn₂ octahedron, angles 87 to 93°]"}, "shortest_distances_of_other_pairs_Å": {"Mn–Mn": 3.85, "Al–Al": 3.85}, "lowest_mixture_of_other_formulas": [{"formula": "Fe3Al", "space_group": "R-3m", "share_of_atoms": 0.533, "formation_energy_eV_per_atom": -0.188, "structure_is_from": "our own calculations"}, {"formula": "Mn2AlC", "space_group": "P6_3/mmc", "share_of_atoms": 0.267, "formation_energy_eV_per_atom": -0.203, "structure_is_by_analogy": true}, {"formula": "Mn2C", "space_group": "Pnnm", "share_of_atoms": 0.1, "formation_energy_eV_per_atom": -0.077, "structure_is_by_analogy": true}, {"formula": "C", "share_of_atoms": 0.1}], "energy_above_that_mixture_meV_per_atom": 77}, "notes_on_the_results": {"notes": ["The crystal's relaxation began in space group P4/mmm with 5 atoms in the primitive cell, and didn't keep that symmetry.", "The formation energy is relative to antiferromagnetic δ-Mn (lower in r²SCAN than its usual form), ferromagnetic bcc Fe, fcc Al and graphite.", "Against the structure on which the magnetic orders were first compared, the lowest one's relaxation strains the crystal by up to 5.1%."]}, "run_times": {"relaxation_and_ground_state": ["The learned potential PET-OMat, first guess at the structure, which DFT may not use (5 atoms): 9 s on 4 vCPUs (AMD EPYC).", "r²SCAN single point, 16 runs: from 9 s (5 atoms, 180 k-points, spin-polarised) to 27 s (10 atoms, 384 k-points, spin-polarised, light settings) on 4 vCPUs (AMD EPYC), summing to 4.6 min.", "r²SCAN single point, 4 runs (10 atoms, spin-polarised): from 8 s (7×7×7 k-mesh, light settings) to 21 s (800 k-points) on 16 vCPUs (AMD EPYC), summing to 50 s.", "r²SCAN relaxation (5 atoms, 686 k-points, spin-polarised, 11 steps): 27 s on 4 vCPUs (AMD EPYC).", "r²SCAN relaxation, 3 runs (spin-polarised): from 13 s (5 atoms, 1,458 k-points, 4 steps) to 19 s (10 atoms, 320 k-points, 7 steps) on 16 vCPUs (AMD EPYC), summing to 47 s.", "r²SCAN single point (5 atoms, 686 k-points, spin-polarised, light settings): 25 s on 4 vCPUs (AMD EPYC).", "r²SCAN single point with band energies (10 atoms, 800 k-points, bands at 542 k-points, spin-polarised): 28 s on 16 vCPUs (AMD EPYC).", "Together these used 56 vCPU-minutes."]}}